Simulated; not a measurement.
{"formula": "Na2TbMoO4(PO4)", "space_group": "Ibca", "property": "effective masses", "method": {"name": "r²SCAN without spin–orbit coupling or phonons, as the bare bands' conductivity masses, averaged over each edge's carriers at 300 K", "program": "Our DFT code and BoltzTraP2 26.3.1"}, "notes": ["A carrier's mass is the harmonic mean over directions.", "The distance to the next band is the least at one k-point, among the states within 0.1 eV of the edge.", "A density-of-states mass gives the effective density of states at 300 K, and can lie under the conductivity mass where a band isn't parabolic.", "Real 4f levels, which are left out, can lie within the gap, and then take the place of a band edge.", "Values are capped at 50 mₑ. A heavier mass is only rough, and the interpolation's noise can make it far too light.", "Coordinates of k are in the reciprocal axes of the conventional cell.", "The remaining notes are on the crystal's structure and ground state.", "Tb is calculated as trivalent, with its 4f electrons held in the core, so their moment and levels are left out. Its PAW file is pslibrary's, regenerated with an added f projector that was set by agreement with VASP.", "Tb's filled 4f level can really lie above the anions' bands, and narrow the gap greatly.", "The gap in r²SCAN is usually too narrow, unless a real 4f level lies inside it."], "caution": "Some of these results are doubtful; see the notes after them.", "structure": {"cell": {"a": 6.921, "b": 12.119, "c": 17.91}, "sites": [["Na", "16f", 0.0096, 0.0498, 0.154], ["Tb", "8d", 0.25, 0.3209, 0], ["Mo", "8e", 0, 0.25, 0.3205], ["P", "8d", 0.25, 0.0684, 0], ["O", "16f", 0.0365, 0.1301, 0.7673], ["O", "16f", 0.0757, 0.1471, 0.0077], ["O", "16f", 0.2077, 0.2282, 0.3774], ["O", "16f", 0.238, 0.0072, 0.5687]], "relaxed_in": "r²SCAN", "starting_structure": "a calculated one from the Materials Project"}, "values": {"electron_mass_mₑ": 4.6, "electron_masses_by_direction_mₑ": {"along a": 2.6, "along c": 4.0, "along b": "over 50"}, "electron_density_of_states_mass_mₑ": 5.5, "effective_density_of_conduction_states_at_300_K_per_cm3": 3.3e+20, "conduction_bottom_at": "zone-boundary point k = (0, 0, 1)", "distance_to_the_next_conduction_band_eV": 0.0, "hole_mass_mₑ": 12, "hole_masses_by_direction_mₑ": {"along b": 11, "along a": 13, "along c": 14}, "hole_density_of_states_mass_mₑ": 9.4, "effective_density_of_valence_states_at_300_K_per_cm3": 7.3e+20, "valence_top_at": "zone-boundary point k = (0, 0, 1)", "distance_to_the_next_valence_band_eV": 0.0}, "ground_state": {"method": "r²SCAN", "program": "our DFT code", "energy_above_hull_meV_per_atom": 23, "magnetic_order_without_4f_moments": "none"}, "notes_on_the_results": {"notes": ["Electrons, whose edge lies at the zone-boundary point k = (0, 0, 1): 2.60 mₑ along a, 3.99 along c and 54 along b, with a harmonic mean of 4.59. Their density-of-states mass, with all bands and valleys, is 5.53 mₑ. At the edge's own wavevector, the next band lies 0.15 eV higher. Among the states within 0.1 eV of the edge, that vertical distance falls to zero.", "A check of the slopes at some points suggests that the interpolation makes the holes about 12% too heavy."], "on_the_method": {"known_error": "We have no test on bands as narrow as its electrons' and holes', whose masses depend strongly on the functional, and whose real carriers often hop as small polarons."}}, "run_times": {"this_property": ["Our DFT code, r²SCAN single point with band energies, 5 runs (52 atoms, 16 k-points): from 18 s (bands at 17 k-points) to 3.8 min (bands at 320 k-points) on 16 vCPUs (AMD EPYC), summing to 8.9 min.", "BoltzTraP2, band interpolation and Boltzmann transport (52 atoms, 28 bands, 225 irreducible k-points): 7 s on 4 vCPUs (AMD EPYC).", "Together these used 2.4 vCPU-hours."]}}